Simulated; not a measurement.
{"formula": "La2GaSb4", "space_group": "P-4m2", "property": "electric field gradients and quadrupole couplings", "method": {"name": "r²SCAN+rVV10", "program": "dft", "known_error": "In our tests on 74 crystals, 83 quadrupole couplings of various elements lay typically 10% from the measured ones, and within 25% four times in five, though small ones can be far off."}, "notes": ["The gradients are for atoms at rest. Vzz is the tensor's principal value of largest size. A coupling is the size of eQVzz/h, for the isotope's tabulated quadrupole moment Q (Stone, IAEA, INDC(NDS)-0833, 2021). A site's number counts its element's sites in the structure's order.", "Spin–orbit coupling is left out, which can move the gradients at and beside Sb. In our tests it moved some heavy elements' by next to nothing, and Bi's in Bi₂Se₃ by over half."], "caution": "Some of these results are doubtful; see the notes after them.", "structure": {"cell": {"a": 4.408, "c": 10.461}, "sites": [["La", "2g", 0, 0.5, 0.2595], ["Ga", "1a", 0, 0, 0], ["Sb", "1c", 0.5, 0.5, 0.5], ["Sb", "1d", 0, 0, 0.5], ["Sb", "2g", 0, 0.5, 0.8486]], "relaxed_in": "r²SCAN+rVV10", "starting_structure": "a calculated one from the Alexandria database"}, "values": {"sites": {"La": {"Vzz_1e21_V_per_m2": -4.81, "asymmetry": 0.41, "isotope": "139La", "quadrupole_coupling_size_MHz": 24.0, "highest_NQR_line_MHz": 5.04}, "Ga": {"Vzz_1e21_V_per_m2": -0.52, "asymmetry": 0.0, "isotope": "69Ga", "quadrupole_coupling_size_MHz": 2.15, "highest_NQR_line_MHz": 1.07}, "Sb1": {"Vzz_1e21_V_per_m2": -38.5, "asymmetry": 0.0, "Vzz_axis": "along c", "isotope": "121Sb", "quadrupole_coupling_size_MHz": 506, "highest_NQR_line_MHz": 152}, "Sb2": {"Vzz_1e21_V_per_m2": -33.3, "asymmetry": 0.0, "Vzz_axis": "along c", "isotope": "121Sb", "quadrupole_coupling_size_MHz": 437, "highest_NQR_line_MHz": 131}, "Sb3": {"Vzz_1e21_V_per_m2": -28.3, "asymmetry": 0.31, "Vzz_axis": "at right angles to c", "isotope": "121Sb", "quadrupole_coupling_size_MHz": 371, "highest_NQR_line_MHz": 109}}}, "ground_state": {"method": "r²SCAN+rVV10", "program": "dft", "energy_above_hull_meV_per_atom": 33, "magnetic_order": "none"}, "notes_on_the_results": {"notes": ["By Löwdin's projections, Sb1's p orbital along the axis of Vzz holds 1.37 electrons, and the two across it 1.01 each on average; Sb2's p orbital along the axis of Vzz holds 1.34 electrons, and the two across it 1.02 each on average; Sb3's p orbital along the axis of Vzz holds 1.38 electrons, and the two across it 1.09 each on average. These counts move charge from anions to cations, so they compare only between sites with like neighbours, and to about 0.03 electron. In our tests such counts followed large changes of a gradient, but not always those of about 10%.", "At La and Ga, a coarser mesh of k-points may change the gradient by up to a quarter, or by 0.04 × 10²¹ V/m² where it is small."]}, "run_times": {"this_property": ["r²SCAN+rVV10 single point with electric field gradients, 2 runs (7 atoms): 18 s (1,960 k-points) and 22 s (968 k-points) on 16 vCPUs (AMD EPYC).", "r²SCAN+rVV10 single point (7 atoms, 432 k-points): 33 s on 4 vCPUs (AMD EPYC).", "Together these used 13 vCPU-minutes."]}}